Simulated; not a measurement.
{"formula": "Zr", "space_group": "P6_3/mmc", "property": "vacancy", "of": {"defect": "Zr vacancy", "charge": 0}, "method": {"name": "r²SCAN supercell, relaxed in a fixed cell", "program": "dft", "known_error": "In 25 pure metals the vacancy's energy was 0.3 eV from the measured one on average and up to 1.1 eV off; no alloy or metallic compound was checked, and of magnetic compounds only two oxides, whose O vacancies were 0.3 and 0.9 eV too high."}, "notes": ["It is in a supercell of 48 atoms that repeats every 10.3 Å."], "values": {"formation_energy_with_its_atom_put_in_its_element_eV": 2.29, "the_same_with_no_atom_moved_eV": 2.37, "formation_energy_with_its_atom_put_in_this_form_of_it_eV": 2.31, "element_as": "ω-Zr (space group P6/mmm, lower in r²SCAN than its usual form)", "change_of_net_moment_muB": 0.0}, "measured": ["Measured on Zr (β (bcc), Im-3m): vacancy formation energy 1.75 eV."], "structure": {"cell": {"a": 3.246, "c": 5.153}, "sites": [["Zr", "2c", "1/3", "2/3", 0.25]], "relaxed_in": "r²SCAN", "starting_structure": "a measured one from the Crystallography Open Database"}, "ground_state": {"method": "r²SCAN", "program": "dft", "energy_above_hull_meV_per_atom": 12, "magnetic_order": "none"}, "notes_on_the_results": {"notes": ["Relaxing moves the nearest atoms: 12 Zr by 0.02 Å inwards on average.", "A learned potential (PET-OMat) gave DFT its first guess, and found no other low minimum by pushing the atoms around this vacancy.", "The remaining notes are on the crystal's structure and ground state.", "r²SCAN puts another form of this element lower, and its energy above the hull is measured from that."]}, "run_times": {"this_property": ["The learned potential PET-OMat, relaxations of a supercell with a vacancy (47 atoms, 1 defect position): 29 s on 16 vCPUs (AMD EPYC).", "r²SCAN relaxation in a fixed cell, 2 runs (3×3×3 k-mesh, 4 steps): 99 s (48 atoms) and 3.8 min (47 atoms) on 16 vCPUs (AMD EPYC).", "r²SCAN single point, 4 runs (47 atoms): from 45 s (3×3×3 k-mesh) to 6.4 min (3×3×3 k-mesh, spin-polarised) on 16 vCPUs (AMD EPYC), summing to 15 min.", "r²SCAN single point, 2 runs (2 atoms): 1 s (648 k-points) and 4 s (3,600 k-points) on 4 vCPUs (AMD EPYC).", "Together these used 5.6 vCPU-hours.", "Its runs, timed or not, include those on the perfect crystal, but not any shared ones behind its element's energy."]}}